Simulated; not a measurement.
{"formula": "Ag2CoV2S6", "space_group": "C2/m", "property": "band gap", "method": {"name": "HSE06, without phonons or spin–orbit coupling", "program": "dft", "known_error": "In our tests on 44 magnetic insulators of 3d metals, HSE06 missed the measured gap, mostly an edge of absorption, by 0.7 eV on average, and was usually too wide."}, "notes": ["The least direct gap is taken within one spin.", "If this gap lies between the filled and the empty d levels of Co, HSE06 may overstate it, since in pyrite it sets such levels over 1 eV farther apart than GW does (Zhang and Jiang, 2021, Front. Chem. 9, 747972).", "HSE06's band edges were sought on its k-mesh, at points where the ground state's bands lie at or near their edges, and where its own levels pointed to a narrower gap. So a place that symmetry doesn't fix is usually taken from those bands, and is only rough.", "HSE06 can open a false gap in a magnetic chalcogenide, pnictide or intermetallic compound of V, Cr, Fe, Co or Ni that is really a metal, or make a real gap far too wide: in one of our tests three times the measured one.", "Coordinates of k are in the reciprocal axes of the conventional cell.", "The remaining notes are on the crystal's structure and ground state.", "r²SCAN can choose the wrong magnetic order, or give one to a crystal that really has none."], "caution": "The crystal's structure or ground state is in some doubt; see the notes after the results.", "values": {"band_gap_eV": 1.28, "gap_type": "indirect", "valence_top_at": "zone-boundary point k = (1, 0, 0)", "conduction_bottom_at": "near k = (0.5, 0, 0.33)", "least_direct_gap_eV": 1.34, "least_direct_gap_at": "zone-boundary point k = (1, 0, 0)"}, "structure": {"cell": {"a": 14.745, "b": 10.121, "c": 5.845, "beta": 102.93}, "sites": [["Ag", "4g", 0, 0.159, 0], ["Ag", "4h", 0, 0.3503, 0.5], ["Co", "4i", 0.2488, 0, 0.274], ["V", "8j", 0.2464, 0.1435, 0.7427], ["S", "4i", 0.1429, 0, 0.518], ["S", "4i", 0.3421, 0, 0.0011], ["S", "8j", 0.1618, 0.3344, 0.5363], ["S", "8j", 0.165, 0.1633, 0.055]], "relaxed_in": "r²SCAN", "starting_structure": "a calculated one from the Alexandria database"}, "ground_state": {"method": "r²SCAN", "program": "dft", "energy_above_hull_meV_per_atom": 45, "band_gap_eV": 0.49, "magnetic_order": "ferromagnetic", "kind_of_order_is_decided_in_this_method": false}, "notes_on_the_results": {"notes": ["Both edges belong to the majority spin.", "The remaining notes are on the crystal's structure and ground state.", "The crystal's relaxation began in space group C2/m with 11 atoms in the primitive cell, and didn't keep that symmetry.", "The magnetic order is undecided, since an order that lay near or below parallel spins in rougher runs has no final run on this structure."]}, "run_times": {"this_property": ["HSE06 single point with band energies (22 atoms, 24 k-points, bands at 7 k-points, spin-polarised): 1.8 min on 16 vCPUs (AMD EPYC)."]}}